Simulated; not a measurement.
{"subject": "Si with Sn on 0.781% of the Si sites (3.9×10²⁰ cm⁻³)", "series": ["Dopants on 0.781% of the Si sites of Si (3.9×10²⁰ cm⁻³)", "Sn in Si"], "host": {"name": "Si", "space_group": "Fd-3m", "conventional_vectors_ang": {"a": [5.444, 0.0, 0.0], "b": [0.0, 5.444, 0.0], "c": [0.0, 0.0, 5.444]}, "about": "Its lattice was relaxed beforehand in our DFT code, with r²SCAN.", "conduction_edge_at": "0.83 of the way from Γ to X", "valence_edge_at": "Γ"}, "cell": {"about": "One neutral dopant in a periodic cell with the undoped lattice, so the dopants form an ordered array, all of them substitutional, with no pairs, clusters or compensating defects. It doesn't show whether so much can be dissolved, or how much of it would be active in a real sample. In particular, one neutral dopant can't form a negative DX centre by taking another's electron.", "formula": "Si127Sn", "nearest_dopants_apart_ang": 15.4, "vectors_ang": [[0.0, 10.889, 10.889], [10.889, 0.0, 10.889], [10.889, 10.889, 0.0]]}, "structure": {"method": "r²SCAN in VASP 6.6.1 (our patched build), on a k-mesh of 3×3×3, through Γ, with our own optimiser. PBEsol first relaxed 6 starts with no symmetry in a cell of 64 atoms: the dopant on its site, with its neighbours moved out or in, with a bond broken in either of two ways, and shaken. r²SCAN then relaxed the lowest few there, each with the symmetry that it nearly had, and the best once more with no symmetry and a bond stretched. The lowest, and up to three others that might be lower at this concentration, were then relaxed in this cell. A form with less symmetry is taken only if it's lower by about 0.03 eV. In r²SCAN, a dopant whose valence differs from the replaced atom's began with a moment, and unless one is given lost it, or was lower without it. A hybrid's own relaxation, which wasn't run, might trap a carrier that this leaves free.", "site": "Si site, beside 4 Si", "point_group": "-43m", "keeps_the_site's_symmetry": true, "dopant's_move_ang": 0.0, "bonds_ang": ["Si 2.525", "Si 2.525", "Si 2.525", "Si 2.525"], "the_replaced_atom's_bonds_ang": ["Si 2.357", "Si 2.357", "Si 2.357", "Si 2.357"], "atoms_near_the_dopant_ang": ["Sn 0.000 0.000 0.000", "Si -1.458 1.458 1.457", "Si 1.458 -1.458 1.458", "Si -1.458 -1.458 -1.458", "Si 1.458 1.458 -1.458", "Si 2.750 2.750 -0.002", "Si -2.750 -2.750 -0.002", "Si 2.750 -0.002 2.750", "Si 0.002 -2.750 2.750", "Si -2.750 -0.002 -2.750", "Si 0.002 2.750 -2.750", "Si -0.002 2.750 2.750", "Si -2.750 0.002 2.750", "Si -2.750 2.750 0.002", "Si -0.002 -2.750 -2.750", "Si 2.750 0.002 -2.750", "Si 2.750 -2.750 0.002"]}, "lattice_strain": {"method": "r²SCAN in VASP 6.6.1 (our patched build): the doped cell's stress, less the undoped cell's and corrected for the plane waves' cutoff and the forces left on its atoms, over the host's stiffness. This is the strain that would free the cell, to first order, averaged over the dopant's orientations. It includes the free carriers' own effect. The bands below are at the undoped lattice, and the gap's further change is the undoped host's under this strain, in r²SCAN.", "known_error": "Against measured lattices, for 17 dopants in Si, Ge, diamond, GaAs, GaSb and two oxides, the median error in the strain over the dopants' density was 0.25 Å³, or 9%, with every sign right, which passed our check. In those oxides, Nb's in SrTiO₃ was 1% too large, and Sn's in In₂O₃ 37% too small. It has no layered host.", "mean_linear_strain_percent": 0.155, "linear_strain_over_the_dopants'_density_ang3": 4.01, "gap's_further_change_eV": 0.008}, "bands": {"method": "Each method is a self-consistent run in VASP 6.6.1 (our patched build) on the structure above, with a Gaussian smearing of 0.08 eV and no spin–orbit coupling. Our own script unfolds its orbitals by projecting them on the host's Bloch states. A doped cell's band edge is where most of the weight of the host's edge state has gone, so the dopant's own states may lie in the gap beyond it. Where the dopant splits degenerate states, an edge or valley is the mean of those that fold onto one k-point of the cell. Changes are from the same cell with no dopant, and an edge's own shift is against the mean potential at the cores of the host's atoms beyond the dopant's neighbours. A share on an atom is that of the weight within all the atoms' spheres. Carriers count as free where over half of their orbital (or 35%, if that gives a whole number of them) lies on the host's few states nearest the edge, or nearly all on its nearest dozen, and the edge itself holds some. Two filled orbitals that share one such state evenly count as one. The plane waves reach 330 eV, with the PAW files Si_GW and Sn_d. The array folds host states near the conduction edge onto each other, and the dopant's self-consistent potential mixes them. The scattering potential is the root-mean-square matrix element between those that first become nearly level, about 0.04 eV from the edge and 0.58 Å⁻¹ apart, times the cell's volume. Where a second band is nearly level at the same wavevector, the mean includes the element with it too, which may be zero by symmetry. In the Born approximation the rate of scattering between them goes as its square. It isn't a mobility, and says nothing of scattering between other states. It's left out where the dopant mixes them strongly with further levels.", "known_error": "For 11 isovalent dopants in tetrahedral hosts and In₂O₃, HSE06's change of gap, with the lattice free, always had the measured sign, and a median error of 0.02 eV, or 18% (15 to 34% in the meta-GGAs). It missed our check on the differences between one host's dopants. In our tests on F in ZnO and Al in Si, a cutoff of 620 eV with finer grids moved the meta-GGAs' change of gap, Fermi level and mass by at most 1%. For Al in 54 atoms of Si, a finer k-mesh moved HSE06's by 3%, 1% and under 1%. The array's shape matters. For 147 dopants in two shapes of cell, scaled to one concentration, r²SCAN's change of gap differed by a median of 0.012 eV (28% of it), and for one in ten by over 0.04 eV, or more than its own size.", "HSE06, a screened hybrid": {"k_mesh": "2×2×2, through Γ", "spin": "It was run without spin.", "outcome": "It gives no free carriers.", "undoped_gap_eV": 1.143, "gap_change_eV": -0.023, "conduction_edge": {"shift_eV": 0.0, "weight_kept_percent": 99, "on_the_dopant_percent": 1.1}, "valence_edge": {"shift_eV": 0.022, "weight_kept_percent": 98, "on_the_dopant_percent": 2.7}, "gap_between_the_cell's_filled_and_empty_bands_at_the_k_points_run_eV": 1.12, "conduction_band_at_the_level_that_one_electron_for_each_dopant_would_reach": {"slope_over_the_undoped_band's": 1.0, "at_each_pair_of_k_points": [1.0, 1.0, 1.0, 1.0], "with_only_the_seven_nearest_put_down_to_the_array": 1.0, "with_the_array's_own_slowing": 0.99, "weight_kept_percent": 99, "on_the_dopant_percent": 1.0, "mostly_in_its_shell": "s", "on_the_replaced_atom_when_undoped_percent": 0.8}, "scattering_potential_for_electrons_eV_ang3": 8.0}, "r²SCAN, a meta-GGA": {"k_mesh": "5×5×5, through Γ", "spin": "It was run without spin.", "outcome": "It gives no free carriers.", "undoped_gap_eV": 0.779, "gap_change_eV": -0.021, "conduction_edge": {"shift_eV": 0.0, "weight_kept_percent": 99, "on_the_dopant_percent": 1.0}, "valence_edge": {"shift_eV": 0.021, "weight_kept_percent": 98, "on_the_dopant_percent": 2.6}, "gap_between_the_cell's_filled_and_empty_bands_at_the_k_points_run_eV": 0.759, "conduction_band_at_the_level_that_one_electron_for_each_dopant_would_reach": {"slope_over_the_undoped_band's": 1.0, "at_each_pair_of_k_points": [1.0, 1.0, 1.0, 1.0], "with_only_the_seven_nearest_put_down_to_the_array": 1.0, "with_the_array's_own_slowing": 0.99, "weight_kept_percent": 99, "on_the_dopant_percent": 1.0, "mostly_in_its_shell": "s", "on_the_replaced_atom_when_undoped_percent": 0.8}, "scattering_potential_for_electrons_eV_ang3": 10.0}, "TASK, a meta-GGA made for band gaps": {"k_mesh": "5×5×5, through Γ", "spin": "It was run without spin.", "outcome": "It gives no free carriers.", "undoped_gap_eV": 1.024, "gap_change_eV": -0.023, "conduction_edge": {"shift_eV": 0.0, "weight_kept_percent": 99, "on_the_dopant_percent": 1.0}, "valence_edge": {"shift_eV": 0.022, "weight_kept_percent": 98, "on_the_dopant_percent": 2.6}, "gap_between_the_cell's_filled_and_empty_bands_at_the_k_points_run_eV": 1.002, "conduction_band_at_the_level_that_one_electron_for_each_dopant_would_reach": {"slope_over_the_undoped_band's": 1.0, "at_each_pair_of_k_points": [1.0, 1.0, 1.0, 1.0], "with_only_the_seven_nearest_put_down_to_the_array": 1.0, "with_the_array's_own_slowing": 0.99, "weight_kept_percent": 99, "on_the_dopant_percent": 1.0, "mostly_in_its_shell": "s", "on_the_replaced_atom_when_undoped_percent": 0.8}, "scattering_potential_for_electrons_eV_ang3": 15.0}, "LAK, a meta-GGA made for gaps and bonding": {"k_mesh": "5×5×5, through Γ", "spin": "It was run without spin.", "outcome": "It gives no free carriers.", "undoped_gap_eV": 1.136, "gap_change_eV": -0.024, "conduction_edge": {"shift_eV": 0.0, "weight_kept_percent": 99, "on_the_dopant_percent": 1.1}, "valence_edge": {"shift_eV": 0.025, "weight_kept_percent": 98, "on_the_dopant_percent": 3.0}, "gap_between_the_cell's_filled_and_empty_bands_at_the_k_points_run_eV": 1.111, "conduction_band_at_the_level_that_one_electron_for_each_dopant_would_reach": {"slope_over_the_undoped_band's": 1.0, "at_each_pair_of_k_points": [1.0, 1.0, 1.0, 1.0], "with_only_the_seven_nearest_put_down_to_the_array": 1.0, "with_the_array's_own_slowing": 0.99, "weight_kept_percent": 99, "on_the_dopant_percent": 1.0, "mostly_in_its_shell": "p", "on_the_replaced_atom_when_undoped_percent": 0.8}, "scattering_potential_for_electrons_eV_ang3": 10.0}, "agreement": "The methods agree on the number of free carriers. At the undoped lattice the gap narrows in HSE06, r²SCAN, TASK and LAK."}, "run_times": ["PBEsol relaxation of a doped cell in VASP, 6 runs (64 atoms): 213 to 315 s each on 8 vCPUs (AMD EPYC, Intel Xeon).", "r²SCAN relaxation of a doped cell in VASP (64 atoms): 218 s on 16 vCPUs (AMD EPYC).", "r²SCAN relaxation of a doped cell in VASP, 2 runs (64 to 128 atoms): 790 to 858 s each on 32 vCPUs (AMD EPYC).", "r²SCAN stress of the doped cell in VASP (128 atoms): 2,887 s on 32 vCPUs (AMD EPYC).", "r²SCAN stress of the undoped cell in VASP (128 atoms): 2,045 s on 32 vCPUs (AMD EPYC).", "r²SCAN bands of the doped cell in VASP (128 atoms): 1,831 s on 32 vCPUs (AMD EPYC).", "r²SCAN bands of the undoped cell in VASP (128 atoms): 1,838 s on 32 vCPUs (AMD EPYC).", "TASK bands of the doped cell in VASP (128 atoms): 1,376 s on 32 vCPUs (AMD EPYC).", "TASK bands of the undoped cell in VASP (128 atoms): 1,522 s on 32 vCPUs (AMD EPYC).", "LAK bands of the doped cell in VASP (128 atoms): 1,905 s on 32 vCPUs (AMD EPYC).", "LAK bands of the undoped cell in VASP (128 atoms): 1,537 s on 32 vCPUs (AMD EPYC).", "HSE06 bands of the doped cell in VASP (128 atoms): 12,895 s on 32 vCPUs (AMD EPYC).", "HSE06 bands of the undoped cell in VASP (128 atoms): 13,068 s on 32 vCPUs (AMD EPYC)."]}